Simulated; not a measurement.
{"formula": "Ho", "space_group": "P6_3/mmc", "property": "relaxed structure and ground state", "method": {"name": "B3LYP", "program": "our DFT code", "in_general": "The crystal is relaxed with density functional theory in our DFT code, a plane-wave PAW code, using B3LYP, a hybrid functional that was fitted to molecules, with a fifth of exact exchange, with spin. DFT starts from a learned potential's guess (PET-MAD or PET-OMat) where that lies near the starting structure, and from the starting structure too where the guess goes far. A few collinear magnetic orders are tried wherever a moment survives, and the relaxation keeps the starting symmetry unless such an order lowers it. All this is at 0 K, for perfectly ordered crystals, without zero-point energy, spin–orbit coupling, a Hubbard U or long-range dispersion forces. Here r²SCAN relaxes each crystal first and searches its magnetic orders. B3LYP then relaxes it again on a coarser k-mesh, and its energy is corrected to the usual mesh by the change that r²SCAN shows between the two. In HSE06, where we tested it, that leaves an error of about 2 meV per atom in an insulator, and up to 20 in a metal. Where both functionals give a crystal no moments and a gap of over 0.15 eV, and r²SCAN shows that the coarser mesh displaces its structure, that is corrected in the same way.", "caveats": ["Holding 4f in the core can leave false steps in formation energy against La and Lu, which keep it in the valence. We haven't measured them in B3LYP. A frozen 4f shell overstates the lanthanides' contraction. In our r²SCAN tests against measured cells, insulators' volumes were typically 2% too large with Pr or Nd and 1 to 2% too small with Dy to Tm, against 0.5% too large with Y, La or Lu.", "Our PAW files hold the 4f electrons of Ho in the core, as those of a trivalent ion, so its 4f moments and levels are left out unless a method treats that shell by name."]}, "notes": ["Ho is calculated as trivalent, with its 4f electrons held in the core, so their moment and levels are left out. Its PAW file is pslibrary's, regenerated by Quantum ESPRESSO 7.5's atomic code with an added f projector that was set by agreement with VASP.", "Holding 4f in the core can leave false steps in formation energy against La and Lu, which keep it in the valence. We haven't measured them in B3LYP. A frozen 4f shell overstates the lanthanides' contraction. In our r²SCAN tests against measured cells, insulators' volumes were typically 2% too large with Pr or Nd and 1 to 2% too small with Dy to Tm, against 0.5% too large with Y, La or Lu.", "B3LYP began from r²SCAN's result, and ran on a coarser k-mesh. Its energy is corrected to the usual mesh by the change that r²SCAN shows between the two, which in a metal leaves it uncertain by 5 to 20 meV per atom."], "caution": "Some of these results are doubtful; see the notes after them.", "values": {"volume_Å3_per_atom": 32.69, "density_g_per_cm3": 8.38, "band_gap_eV": 0.0, "magnetic_order_without_4f_moments": "ferromagnetic", "net_spin_moment_without_4f_moments_μB_per_formula_unit": 0.62, "largest_atomic_spin_moment_without_4f_moments_μB": 0.36}, "structure": {"cell": {"a": 3.615, "c": 5.777}, "sites": [["Ho", "2c", "1/3", "2/3", 0.25]], "relaxed_in": "B3LYP", "starting_structure": "a measured one from the Crystallography Open Database", "before_relaxation": {"space_group": "P6_3/mmc", "cell": {"a": 3.577, "c": 5.616}, "sites": [["Ho", "2c", "1/3", "2/3", 0.25]]}}, "measured": ["Measured at an unlisted temperature: a = 3.577 Å and c = 5.616 Å (Spedding et al., Acta Crystallographica, 1956; COD 9010994). The relaxed volume is 5.1% larger."], "notes_on_the_results": {"notes": ["Relaxed Ho: space group P6_3/mmc, 2 atoms in the primitive cell, 32.69 Å³ per atom, 8.38 g/cm³", "Neighbours: Ho has 12 Ho (6 at 3.56 and 6 at 3.61 Å) [anticuboctahedron].", "Formation energy: not given.", "Magnetism: undecided, since its best parallel and opposed orders are too close to rank. The results here are for the one that is ferromagnetic, with a net moment of 0.62 μB per formula unit (μ₀M = 0.220 T). The moments within atomic spheres, whose radii are about 0.4 of each atom's shortest bond and so grow with it, are Ho 0.36 μB. Ho's 4f moment is left out, since its 4f electrons are held in the core. r²SCAN searched the magnetic orders from seven collinear starts, and its best with opposed spins was then relaxed in B3LYP too. In B3LYP that lies 8.3 meV per Ho above parallel spins, give or take 20 on these k-meshes, which is too little to rank them. In r²SCAN itself, the best order with opposed spins lies 3.7 meV per Ho above parallel spins.", "The d or f electrons can settle in several states. Started with a U on them, they end 19 meV per atom lower than from the usual start, which can lose such weak moments, before B3LYP moves any atom, and that state is given. The U with which the electrons were started isn't in the result. In a metal so small a gain over the state without moments may come from the coarse k-mesh, so that state may be the lower. In a magnetic alloy or element, B3LYP has several states of the d orbitals, and one of lower symmetry may lie below this one. In our tests in HSE06 one did in four of eight such metals, by 0.04 to 0.21 eV per atom. Opposed spins can themselves lower the symmetry and reach such a state, so the difference between the two orders may be off by as much.", "r²SCAN had relaxed the crystal to 31.69 Å³ per atom.", "Band gap (B3LYP): none, so it is a metal."], "on_the_method": {"caveats": ["The U with which the electrons were started isn't in the result. In a metal so small a gain over the state without moments may come from the coarse k-mesh, so that state may be the lower. In a magnetic alloy or element, B3LYP has several states of the d orbitals, and one of lower symmetry may lie below this one. In our tests in HSE06 one did in four of eight such metals, by 0.04 to 0.21 eV per atom. Opposed spins can themselves lower the symmetry and reach such a state, so the difference between the two orders may be off by as much."]}}, "run_times": {"this_calculation": ["Our DFT code, r²SCAN single point, 14 runs: from 4 s (2 atoms, 1,152 k-points, light settings) to 35 s (4 atoms, 576 k-points, spin-polarised, light settings) on 4 vCPUs, summing to 3.3 min.", "Our DFT code, r²SCAN single point, 3 runs (spin-polarised): from 14 s (4 atoms, 1,800 k-points) to 38 s (2 atoms, 3,888 k-points) on 16 vCPUs (Intel Xeon), summing to 72 s.", "Our DFT code, r²SCAN relaxation, 3 runs (2 atoms, 5 steps): from 6 s (1,764 k-points) to 17 s (1,764 k-points, spin-polarised) on 4 vCPUs, summing to 35 s.", "Our DFT code, r²SCAN relaxation, 5 runs (spin-polarised): from 9 s (4 atoms, 484 k-points, 5 steps) to 26 s (2 atoms, 4,332 k-points, 2 steps) on 16 vCPUs, summing to 80 s.", "Our DFT code, B3LYP single point, 4 runs (spin-polarised): from 1.8 min (2 atoms, 968 k-points) to 5.8 min (4 atoms, 484 k-points) on 16 vCPUs, summing to 14 min.", "Our DFT code, B3LYP relaxation, 2 runs (spin-polarised, 4 steps): 9.5 min (2 atoms, 968 k-points) and 23 min (4 atoms, 484 k-points) on 16 vCPUs (Intel Xeon).", "Together these used 13 vCPU-hours."]}}